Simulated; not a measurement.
{"formula": "In5GaF8", "space_group": "I-4", "property": "elastic stiffness", "method": {"name": "r²SCAN, from the stresses under small strains with the atoms relaxed, at 0 K", "program": "dft", "known_error": "In our tests of r²SCAN on semiconductors and insulators without moments, the bulk modulus was typically 6% from the measured one (167 crystals), and the shear modulus 4%, mostly too high (57)."}, "notes": ["The remaining notes are on the crystal's structure and ground state.", "The gap of a halide in r²SCAN is typically 25 to 35% too narrow, by our tests."], "caution": "Some of these results are doubtful; see the notes after them.", "values": {"bulk_modulus_GPa": null, "shear_modulus_GPa": null, "young_modulus_GPa": null, "poisson_ratio": null, "elastically_stable": null, "elastic_constants_GPa": null, "density_g_per_cm3": 4.74}, "structure": {"cell": {"a": 7.323, "c": 10.393}, "sites": [["In", "2a", 0, 0, 0], ["In", "8g", 0.0167, 0.2429, 0.6229], ["Ga", "2c", 0, 0.5, 0.25], ["F", "8g", 0.0144, 0.3103, 0.8444], ["F", "8g", 0.0713, 0.313, 0.1532]], "relaxed_in": "r²SCAN", "starting_structure": "a calculated one from the Alexandria database"}, "ground_state": {"method": "r²SCAN", "program": "dft", "energy_above_hull_meV_per_atom": 87, "magnetic_order": "none"}, "notes_on_the_results": {"notes": ["A strain of about 1% moves atoms by up to 0.78 Å, and that cell ends about 2 meV per atom below the relaxed crystal. So the crystal is unstable, or only a small barrier keeps it from a lower structure, and there are no reliable elastic constants. Atoms of the site F2, counting that element's sites in the structure's order, move furthest, one of them roughly along [1−1−1], under the strain ε₃ = +1%, ε₄ = +1.5%, ε₆ = +1.5% (x along a and y in the plane of a and b).", "A linear fit to the stresses all the same gives, in GPa, C₁₁ = 29.3, C₁₂ = 9.5, C₁₃ = 10.2, C₃₃ = 23.6, C₄₄ = 5.2, C₆₆ = 6.7, C₁₆ = −1.6 (atoms relaxed under strains of about 1%, x along a and y in the plane of a and b). Hill's mean of those gives a bulk modulus of 15.7 GPa and a shear modulus of 6.7 GPa. These numbers may be far off, and don't count as results.", "That fit includes the lower structure's stress, so its numbers aren't this crystal's."]}, "run_times": {"this_property": ["r²SCAN relaxation in a fixed cell for the elastic constants, 4 runs (14 atoms, 4×4×4 k-mesh): from 15 s (4 steps) to 40 s (10 steps) on 16 vCPUs (AMD EPYC), summing to 1.8 min."]}}